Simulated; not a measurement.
{"formula": "PdRhO3", "space_group": "Cmmm", "property": "magnetic ground state among collinear orders", "method": {"name": "r²SCAN", "program": "dft", "known_error": "On oxides and halides that come out as metals without a U in our tests, it told rightly whether a magnet has a net moment or is an antiferromagnet in 25 of 44, and gave moments to 32 of 38 that have no magnetic order. Its competing phases and elements may have used any of our builds. Put on one zero, their energies agreed within 0.13 meV per atom in nine of ten, but about one magnetic run in fifty ended in another state."}, "notes": ["The moments are spins alone, and a site's is that within a sphere whose radius is about 0.4 of its atom's shortest bond.", "A label such as O2 counts that element's sites, in the structure's order.", "Without a U, r²SCAN can turn an insulating oxide or halide with moments into a metal.", "r²SCAN can give a metal moments that are too large, or that the real one lacks, and can choose the wrong order."], "caution": "Some of these results are doubtful; see the notes after them.", "structure": {"cell": {"a": 7.304, "b": 9.996, "c": 3.066}, "sites": [["Pd", "2a", 0, 0, 0], ["Pd", "2b", 0.5, 0, 0], ["Rh", "4f", 0.25, 0.25, 0.5], ["O", "4j", 0, 0.1441, 0.5], ["O", "8p", 0.1883, 0.3642, 0]], "relaxed_in": "r²SCAN", "starting_structure": "a calculated one from the Alexandria database"}, "values": {"magnetic_order": "antiferromagnetic", "kind_of_order_is_decided_in_this_method": true, "net_moment_μB_per_formula_unit": 0.0, "site_moments_μB": {"Rh": [0.26, -0.26], "O2": [0.15, -0.15]}, "list_of_orders": [{"order": "the ground state's order (spins opposed in all of the Rh–Rh pairs at 3.64 Å)", "energy_meV_per_magnetic_atom": -7.8}, {"order": "parallel spins (0.2 μB on Pd)", "energy_meV_per_magnetic_atom": 0}, {"order": "spins opposed in all of the Pd1–Pd1 pairs at 3.07 Å (0.3 μB on Pd and no moment on Rh)", "energy_meV_per_magnetic_atom": 14.5}]}, "ground_state": {"method": "r²SCAN", "program": "dft", "energy_above_hull_meV_per_atom": 82}, "notes_on_the_results": {"notes": ["By their coarse meshes of k-points, the list's energies can be several meV off.", "Spins are parallel out to 3.07 Å, and opposed in all of the Rh–Rh pairs at 3.65 Å and in all at 4.77 Å. The spins form alternating (110) layers, 2.9 Å apart.", "This is the lowest state found from ten collinear starts. The list's distances and energies, per Rh, are from rougher runs with fewer k-points, on the structure relaxed from parallel spins. With the two compared states relaxed and with the full k-points, this state lies 8.6 meV per Rh below parallel spins. The list leaves out the state without moments, which lies at +20."]}}